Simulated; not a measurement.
{"molecule": "ZnMe2(NMe3)", "what": "How dimethyl(trimethylamine)zinc ionises, takes up an electron and breaks into ions, in the gas", "formula": "C5H15NZn", "ligands": {"Me": "methyl", "NMe3": "trimethylamine"}, "about": "Each species is calculated as one molecule in vacuum, in its lowest form found. Molecules are chosen to fill series, and some have never been made.", "series": ["The ions of MMe2(NMe3), in the gas", "The ions of Zn(NMe3)X2, in the gas", "The ions of ZnMe2L (L neutral), in the gas", "Ions by the loss of Me from MMe2(NMe3), in the gas", "Ions by the loss of X from Zn(NMe3)X2, in the gas", "Ions by the loss of Me from ZnMe2L (L neutral), in the gas", "Ions by the loss of NMe3 from MMe2(NMe3), in the gas", "Ions by the loss of NMe3 from Zn(NMe3)X2, in the gas", "Ions by the loss of L from ZnMe2L (L neutral), in the gas"], "method": {"program": "PySCF 2.15.1, with density fitting. Our own code converges most of its orbitals, by direct minimisation, moves the atoms, and does some of its sums in a faster order.", "structures": "Relaxed in ωB97X-D3(BJ) and def2-TZVP (def2-SVP on C and H past 12 atoms), with core potentials beyond Kr, and with diffuse s and p functions for an anion. Differences of its forces gave the harmonic vibrations. Hirshfeld's charges and spins rest on spherical, spin-restricted Hartree–Fock atoms in their ground configurations, with fractional fillings.", "search": "A neutral's shapes, conformers and spins were searched with the learned potential OrbMol-v2, and then with DFT. Each ion was relaxed in its likely spins, first in def2-SVP, from the neutral's structure, from forms that the potential proposed and, with up to 8 atoms, from stretched and bent ones. It's the lowest form that any start reached, even if its bonds changed. Other isomers weren't searched for, and may lie lower.", "energies": "Differences of single points on those structures, with all electrons and scalar relativity (X2C), in x2c-TZVPPall with diffuse s, p and d functions (on H, x2c-TZVPall with a diffuse s). Each electronic state is the lowest found in ωB97X-D3(BJ), and the other methods start from it. Open shells are unrestricted, and so is a singlet where that was found to lower it. The main method is ωB97M-V, whose VV10 term is added after convergence, and B2GP-PLYP is a double hybrid. Each species has the spin that is lowest in ωB97M-V, unless all three other functionals put another lower. PBE0, and r²SCAN more so, tend to spread a hole or an extra electron too widely, which makes such ions too stable. An anion counts only if it holds its electron, in ωB97M-V and at its own structure, since the energy of one that doesn't depends on the basis.", "shared_terms": "Every method's value includes the same spin–orbit shift, from two-component X2C with Boettger's screening, in a split-valence basis, with 30% exact and 70% non-collinear Slater exchange, whose spin part is scaled where a transition metal's spin would otherwise change. In tests that scaling itself lowered a state by up to 0.14 eV (2% of an ionisation energy), and which states had it isn't recorded. The shift can also miss much of a degenerate level's lowering, which matters most in small radicals of heavy metals. Adiabatic values and thresholds are for 0 K, with the same unscaled zero-point energies. Vertical ones have none. An affinity is positive where the anion lies below the neutral.", "neutrals_whose_search_was_refined_in_PBE0-D3(BJ)_in_dft": ["ZnMe2(NMe3)", "CH3", "ZnMe2", "NMe3"]}, "checks_against_measurements": ["On 58 measured vertical ionisation energies of main-group molecules (all closed-shell, and mostly halides, hydrides and organics), ωB97M-V is off by a mean of 0.14 eV (1.3%), which passes the limit of 3% that was set beforehand, as do its trends. It had no case like this one, so this counts as unchecked.", "On 34 measured adiabatic ionisation energies of main-group molecules (mostly small hydrides, halides and alkyls, and none of Ga, In, Sn or Zn), ωB97M-V is off by a mean of 0.16 eV (1.6%), which passes the limit of 3% that was set beforehand, as do its trends. It had no case like this one, so this counts as unchecked.", "On 16 measured thresholds of dissociative ionisation (of halomethanes, three hydrides and three carbonyls), ωB97M-V is off by a mean of 0.25 eV (2.1%), which passes the limit of 3% that was set beforehand, as do its trends. It had no case like this one, so this counts as unchecked.", "Vertical affinities and the other thresholds have no check of their own."], "check_of_the_search": "120 of these molecules, of up to 25 atoms, were drawn at random and calculated again from other starts, with twice the search. Of 63 main-group ones, 59 kept their ionisation energies and adiabatic affinity within 0.05 eV (about 0.5% of an ionisation energy), and in 1 a value changed by over 0.2 eV or only one search found the ion. Of 57 with a transition metal, 54 kept their ionisation energies and adiabatic affinity within 0.05 eV (about 0.5% of an ionisation energy), and in none a value changed by over 0.2 eV or only one search found the ion.", "check_in_a_second_code": "Psi4 1.11 repeated ωB97M-V's single points for 56 small molecules drawn at random, from its own first guess and with no search for the electronic state. Of 99 adiabatic ionisation energies and affinities, 88 agree within 0.02 eV (about 0.2% of an ionisation energy, or 1% of an affinity), and 9 differ by over 0.1 eV. In 8 of those Psi4's total energies are the higher, as they would be if it stopped in a higher state. The median difference is 0.3 meV. ", "ionisation": {"vertical_ionisation_energy": {"eV": {"ωB97M-V": 8.57, "PBE0-D3(BJ)": 8.28, "r²SCAN-D4": 8.14, "B2GP-PLYP-D3(BJ)": 8.42}, "agreement": "They agree on its sign, and span 0.43 eV (5% of ωB97M-V's).", "of_which_eV": {"spin–orbit": 0.0}}, "adiabatic_ionisation_energy": {"eV": {"ωB97M-V": 7.55, "PBE0-D3(BJ)": 7.36, "r²SCAN-D4": 7.25, "B2GP-PLYP-D3(BJ)": 7.42}, "agreement": "They agree on its sign, and span 0.30 eV (4% of ωB97M-V's).", "of_which_eV": {"zero-point": -0.02, "spin–orbit": 0.0}}, "the_ion's_relaxation_from_the_neutral's_structure_in_ωB97M-V_eV": -1.0, "the_orbital_that_is_emptied_in_ωB97M-V": {"percent_on": {"C 2p": 85, "C 2s": 7, "beyond the free atoms' filled and partly filled shells": 5}, "rms_radius_Å": 2.0, "without_that_electron_it_is_a": "doublet"}}, "attachment": {"notes": ["At the neutral's structure, ZnMe2(NMe3)⁻ isn't bound in these calculations, so no vertical affinity is given.", "No form of ZnMe2(NMe3)⁻ was found that holds its electron and lies less than 1 eV above ZnMe2(NMe3), in ωB97X-D3(BJ) and without zero-point energy.", "With its dipole of 3.6 D in ωB97M-V, the neutral may hold an electron very weakly at its own structure, farther out than these bases reach."]}, "breaking": {"a_threshold_is": "The least energy that an electron has to bring, for two parts at rest in their lowest forms. An ion can appear later than that, since no barrier or rate of breaking is calculated, and attachment happens only at the molecule's resonances, which aren't calculated either. A negative threshold means that the step gives out energy. To break a bond into neutrals or an ion pair, an electron usually has to excite the molecule first, which can take several eV more than the energy given. Only the breaks that are listed were calculated, and another, such as one within a ligand or the loss of H2 or HX, may need less.", "breaks": [{"parts": [{"species": "ZnMe(NMe3)", "name": "methyl(trimethylamine)zinc", "spins": {"ZnMe(NMe3)": "doublet", "ZnMe(NMe3)⁺": "singlet", "ZnMe(NMe3)⁻": "singlet"}, "in_ωB97M-V_eV": {"adiabatic ionisation energy": 4.67, "adiabatic electron affinity, to ZnMe(NMe3)⁻ (as loosely held pieces)": 0.59}, "notes": ["ZnMe(NMe3)⁻ has 1 stretched or broken Zn–N bond (4.54 Å). Without the long bond, its pieces are CH3Zn (Hirshfeld charge -0.90) and C3H9N (Hirshfeld charge -0.10).", "In ωB97M-V the form found of ZnMe(NMe3)⁻ lies 0.69 eV above Zn(NMe2)⁻ and C2H6, which were calculated separately, so it's at best metastable, and a loose complex of those would be lower."]}, {"species": "CH3", "name": "methyl radical", "spins": {"CH3": "doublet", "CH3⁺": "singlet", "CH3⁻": "singlet"}, "in_ωB97M-V_eV": {"adiabatic ionisation energy": 9.74, "adiabatic electron affinity": 0.05}}], "thresholds": [{"bond dissociation energy at 0 K": "ZnMe2(NMe3) → ZnMe(NMe3) + CH3", "eV": {"ωB97M-V": 3.22, "PBE0-D3(BJ)": 3.05, "r²SCAN-D4": 2.93, "B2GP-PLYP-D3(BJ)": 3.1}, "agreement": "They agree on its sign, and span 0.29 eV (9% of ωB97M-V's).", "of_which_eV": {"zero-point": -0.18, "spin–orbit": 0.0}}, {"dissociative ionisation": "e⁻ + ZnMe2(NMe3) → ZnMe(NMe3)⁺ + CH3 + 2 e⁻", "eV": {"ωB97M-V": 7.89, "PBE0-D3(BJ)": 7.76, "r²SCAN-D4": 7.7, "B2GP-PLYP-D3(BJ)": 7.72}, "agreement": "They agree on its sign, and span 0.19 eV (2% of ωB97M-V's).", "of_which_eV": {"zero-point": -0.11, "spin–orbit": 0.0}, "dissociation_energy_of_ZnMe2(NMe3)⁺_into_these_in_ωB97M-V_eV": 0.34}, {"dissociative ionisation": "e⁻ + ZnMe2(NMe3) → ZnMe(NMe3) + CH3⁺ + 2 e⁻", "eV": {"ωB97M-V": 12.95, "PBE0-D3(BJ)": 13.05, "r²SCAN-D4": 13.08, "B2GP-PLYP-D3(BJ)": 12.87}, "agreement": "They agree on its sign, and span 0.21 eV (2% of ωB97M-V's).", "of_which_eV": {"zero-point": -0.14, "spin–orbit": 0.0}, "dissociation_energy_of_ZnMe2(NMe3)⁺_into_these_in_ωB97M-V_eV": 5.4}, {"dissociative attachment": "e⁻ + ZnMe2(NMe3) → ZnMe(NMe3)⁻ (as loosely held pieces) + CH3", "eV": {"ωB97M-V": 2.62, "PBE0-D3(BJ)": 2.51, "r²SCAN-D4": 2.46, "B2GP-PLYP-D3(BJ)": 2.6}, "agreement": "They agree on its sign, and span 0.16 eV (6% of ωB97M-V's).", "of_which_eV": {"zero-point": -0.27, "spin–orbit": 0.0}}, {"dissociative attachment": "e⁻ + ZnMe2(NMe3) → ZnMe(NMe3) + CH3⁻", "eV": {"ωB97M-V": 3.16, "PBE0-D3(BJ)": 3.13, "r²SCAN-D4": 3.06, "B2GP-PLYP-D3(BJ)": 3.15}, "agreement": "They agree on its sign, and span 0.10 eV (3% of ωB97M-V's).", "of_which_eV": {"zero-point": -0.21, "spin–orbit": 0.0}}, {"ion pair": "e⁻ + ZnMe2(NMe3) → ZnMe(NMe3)⁺ + CH3⁻ + e⁻", "eV": {"ωB97M-V": 7.83, "PBE0-D3(BJ)": 7.83, "r²SCAN-D4": 7.83, "B2GP-PLYP-D3(BJ)": 7.76}, "agreement": "They agree on its sign, and span 0.07 eV (1% of ωB97M-V's).", "of_which_eV": {"zero-point": -0.14, "spin–orbit": 0.0}}]}, {"parts": [{"species": "ZnMe2", "name": "dimethylzinc", "spins": {"ZnMe2": "singlet", "ZnMe2⁺": "doublet"}, "in_ωB97M-V_eV": {"adiabatic ionisation energy": 9.04}, "notes": ["No form of ZnMe2⁻ was found that holds its electron and lies less than 1 eV above ZnMe2, in ωB97X-D3(BJ) and without zero-point energy."]}, {"species": "NMe3", "name": "trimethylamine", "spins": {"NMe3": "singlet", "NMe3⁺": "doublet"}, "in_ωB97M-V_eV": {"adiabatic ionisation energy": 7.72}, "notes": ["No form of NMe3⁻ was found that holds its electron and lies less than 1 eV above NMe3, in ωB97X-D3(BJ) and without zero-point energy."]}], "thresholds": [{"bond dissociation energy at 0 K": "ZnMe2(NMe3) → ZnMe2 + NMe3", "eV": {"ωB97M-V": 0.4, "PBE0-D3(BJ)": 0.37, "r²SCAN-D4": 0.41, "B2GP-PLYP-D3(BJ)": 0.42}, "agreement": "They agree on its sign, and span 0.05 eV (12% of ωB97M-V's).", "of_which_eV": {"zero-point": -0.06, "spin–orbit": 0.0}}, {"dissociative ionisation": "e⁻ + ZnMe2(NMe3) → ZnMe2⁺ + NMe3 + 2 e⁻", "eV": {"ωB97M-V": 9.43, "PBE0-D3(BJ)": 9.17, "r²SCAN-D4": 9.15, "B2GP-PLYP-D3(BJ)": 9.33}, "agreement": "They agree on its sign, and span 0.28 eV (3% of ωB97M-V's).", "of_which_eV": {"zero-point": -0.12, "spin–orbit": 0.0}, "dissociation_energy_of_ZnMe2(NMe3)⁺_into_these_in_ωB97M-V_eV": 1.88}, {"dissociative ionisation": "e⁻ + ZnMe2(NMe3) → ZnMe2 + NMe3⁺ + 2 e⁻", "eV": {"ωB97M-V": 8.12, "PBE0-D3(BJ)": 7.93, "r²SCAN-D4": 7.87, "B2GP-PLYP-D3(BJ)": 8.12}, "agreement": "They agree on its sign, and span 0.25 eV (3% of ωB97M-V's).", "of_which_eV": {"zero-point": -0.11, "spin–orbit": 0.0}, "dissociation_energy_of_ZnMe2(NMe3)⁺_into_these_in_ωB97M-V_eV": 0.57}]}], "notes": ["In ωB97M-V the lowest dissociative ionisation here is e⁻ + ZnMe2(NMe3) → ZnMe(NMe3)⁺ + CH3 + 2 e⁻, at 7.89 eV. It's the lowest in the other methods too.", "In ωB97M-V the lowest dissociative attachment here is e⁻ + ZnMe2(NMe3) → ZnMe(NMe3)⁻ (as loosely held pieces) + CH3, at 2.62 eV. It's the lowest in the other methods too.", "Of the thresholds given, the lowest whose ion keeps its own bonds is e⁻ + ZnMe2(NMe3) → ZnMe(NMe3) + CH3⁻, at 3.16 eV."]}, "structures": [{"species": "ZnMe2(NMe3)", "spin": "singlet", "in_ωB97X-D3(BJ)": {"parts": [{"part": "Zn", "count": 1, "Hirshfeld_charge_e": 0.41}, {"part": "Me", "count": 2, "distances_Å": {"Zn–C": 1.974}, "Hirshfeld_charge_e": -0.29}, {"part": "NMe3", "count": 1, "distances_Å": {"Zn–N": 2.306}, "Hirshfeld_charge_e": 0.17}], "angles_degrees": {"C–Zn–C": [157], "C–Zn–N": [102]}, "zero_point_energy_eV": 5.283, "atoms_Å": "Zn 0.000 0.000 0.000; C 1.284 0.382 -1.449; H 1.929 1.249 -1.215; H 1.956 -0.470 -1.648; H 0.772 0.615 -2.400; C -0.896 -1.073 1.394; H -0.446 -2.073 1.505; H -1.967 -1.225 1.169; H -0.846 -0.588 2.387; C -0.172 2.697 1.275; N -1.019 2.051 0.271; C -1.008 2.807 -0.982; C -2.384 1.888 0.771; H 0.858 2.772 0.894; H -0.163 2.091 2.193; H -0.532 3.714 1.525; H -1.601 2.274 -1.739; H -1.432 3.821 -0.848; H 0.022 2.893 -1.353; H -2.988 1.348 0.026; H -2.862 2.867 0.973; H -2.372 1.296 1.695"}}, {"species": "ZnMe2(NMe3)⁺", "spin": "doublet", "⟨S²⟩_in_ωB97M-V": 0.76, "starts_relaxed": {"by the learned potential": 22, "by DFT": 3}, "in_ωB97X-D3(BJ)": {"parts": [{"part": "Zn", "count": 1, "Hirshfeld_charge_e": 0.54, "Hirshfeld_spin": 0.13}, {"part": "Me", "count": 1, "distances_Å": {"Zn–C": 1.953}, "Hirshfeld_charge_e": -0.09, "Hirshfeld_spin": 0.17}, {"part": "Me", "count": 1, "distances_Å": {"Zn–C": 2.248}, "Hirshfeld_charge_e": 0.13, "Hirshfeld_spin": 0.69}, {"part": "NMe3", "count": 1, "distances_Å": {"Zn–N": 2.014}, "Hirshfeld_charge_e": 0.42, "Hirshfeld_spin": 0.01}], "angles_degrees": {"C–Zn–C": [102], "C–Zn–N": [108, 151]}, "zero_point_energy_eV": 5.263, "atoms_Å": "Zn 0.000 0.000 0.000; C 1.272 -0.559 -1.372; H 2.261 -0.708 -0.916; H 0.933 -1.501 -1.828; H 1.330 0.227 -2.141; C -0.020 -1.787 1.364; H 0.825 -2.395 1.030; H -1.021 -2.161 1.113; H 0.095 -1.268 2.323; C -0.593 2.034 1.923; N -1.259 1.368 0.775; C -1.534 2.365 -0.294; C -2.529 0.744 1.219; H 0.351 2.492 1.593; H -0.384 1.298 2.711; H -1.244 2.822 2.336; H -2.020 1.870 -1.147; H -2.200 3.156 0.088; H -0.592 2.821 -0.629; H -3.009 0.232 0.373; H -3.216 1.515 1.604; H -2.328 0.018 2.018"}}], "run_times": ["ωB97X-D3(BJ) relaxations of a neutral species, with its vibrations, and its single points in four functionals and with spin–orbit coupling, and its ions at that structure, its Hartree–Fock orbitals and its dipole in small fields, in PySCF, 2 runs (18 to 22 atoms): 948 to 955 s each on 8 vCPUs (AMD EPYC, Intel Xeon).", "search over the ions' shapes, conformers and spins, with the learned potential OrbMol-v2, 5 runs (4 to 22 atoms): 22 to 153 s each on 4 vCPUs (AMD EPYC).", "ωB97X-D3(BJ) relaxations of a cation, with its vibrations, and its single points in four functionals and with spin–orbit coupling, in PySCF, 2 runs (18 to 22 atoms): 418 to 1,177 s each on 8 vCPUs (AMD EPYC).", "ωB97X-D3(BJ) relaxations of an anion, in PySCF (22 atoms): 309 s on 8 vCPUs (AMD EPYC).", "search over shapes, conformers and spins, with the learned potential OrbMol-v2 (18 atoms): 72 s on 4 vCPUs (AMD EPYC).", "ωB97X-D3(BJ) relaxations of an anion, with its vibrations, and its single points in four functionals and with spin–orbit coupling, in PySCF (18 atoms): 632 s on 8 vCPUs (AMD EPYC).", "ωB97X-D3(BJ) relaxations of a neutral species, with its vibrations, and its single points in four functionals and with spin–orbit coupling, and its ions at that structure, its Hartree–Fock orbitals and its dipole in small fields, in PySCF, 3 runs (4 to 13 atoms): 35 to 308 s each on 4 vCPUs (AMD EPYC).", "ωB97X-D3(BJ) relaxations of a cation, with its vibrations, and its single points in four functionals and with spin–orbit coupling, in PySCF, 3 runs (4 to 13 atoms): 17 to 369 s each on 4 vCPUs (AMD EPYC).", "ωB97X-D3(BJ) relaxations of an anion, with its vibrations, and its single points in four functionals and with spin–orbit coupling, in PySCF (4 atoms): 29 s on 4 vCPUs (AMD EPYC).", "ωB97X-D3(BJ) relaxations of an anion, in PySCF, 2 runs (9 to 13 atoms): 110 to 129 s each on 4 vCPUs (AMD EPYC)."]}